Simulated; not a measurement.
{"formula": "La2MnFe2", "space_group": "C2/m", "property": "magnetic ground state among collinear orders", "method": {"name": "r²SCAN", "program": "dft", "known_error": "On metals of V to Ni other than oxides and halides in our tests, it told rightly whether a magnet has a net moment or is an antiferromagnet in 82 of 96, made strong magnets' net moments 14% too large on average, and gave moments to 13 of 22 that have no magnetic order. Its competing phases and elements may have used any of our builds. Put on one zero, their energies agreed within 0.13 meV per atom in nine of ten, but about one magnetic run in fifty ended in another state."}, "notes": ["The moments are spins alone, and a site's is that within a sphere whose radius is about 0.4 of its atom's shortest bond.", "r²SCAN puts the magnetic metals Cr, Fe and Co too low in energy beside many of their compounds, so one that has been made can seem unstable, most of all where that element is among its competing phases.", "Plain r²SCAN's moments in the antiferromagnetic metals that we tested were about right where the measured ones are large, but 1 to 2 μB too high where those are about 2 μB or less. Plain r²SCAN also gives moments, small or large, to many metals that have no magnetic order."], "caution": "Some of these results are doubtful; see the notes after them.", "structure": {"cell": {"a": 10.197, "b": 4.638, "c": 5.279, "beta": 116.21}, "sites": [["La", "4i", 0.1973, 0, 0.6947], ["Mn", "2a", 0, 0, 0], ["Fe", "4i", 0.4964, 0, 0.2281]], "relaxed_in": "r²SCAN", "starting_structure": "a guess, made by putting other elements into a known structure and scaling its cell"}, "values": {"magnetic_order": "antiferromagnetic", "kind_of_order_is_decided_in_this_method": true, "net_moment_μB_per_formula_unit": 0.0, "site_moments_μB": {"La": [0.18, -0.18], "Mn": [3.69, -3.69], "Fe": [2.71, -2.71]}, "list_of_orders": [{"order": "the ground state's order (spins opposed in none of the Fe–Fe pairs at 2.45 Å, none of the Fe–Mn pairs at 2.63 Å, all of the Fe–Fe pairs at 2.73 Å and half of the Fe–Mn pairs at 4.82 Å)", "energy_meV_per_magnetic_atom": -12.4}, {"order": "parallel spins", "energy_meV_per_magnetic_atom": 0}, {"order": "spins opposed in none of the Fe–Fe pairs at 2.45 Å, none of the Fe–Mn pairs at 2.63 Å, none of the Fe–Fe pairs at 2.73 Å and all of the Fe–Mn pairs at 4.82 Å", "energy_meV_per_magnetic_atom": 1.3}, {"order": "spins opposed in all of the Fe–Fe pairs at 2.45 Å, half of the Fe–Mn pairs at 2.63 Å, none of the Fe–Fe pairs at 2.73 Å and none of the Fe–Mn pairs at 4.82 Å", "energy_meV_per_magnetic_atom": 43}, {"order": "Fe opposed to Mn (spins opposed in none of the Fe–Fe pairs at 2.45 Å, all of the Fe–Mn pairs at 2.63 Å, none of the Fe–Fe pairs at 2.73 Å and all of the Fe–Mn pairs at 4.82 Å)", "energy_meV_per_magnetic_atom": 94}]}, "ground_state": {"method": "r²SCAN", "program": "dft", "energy_above_hull_meV_per_atom": 211}, "notes_on_the_results": {"notes": ["By their coarse meshes of k-points, the list's energies can be several meV off.", "The crystal's relaxation began in space group Immm with 5 atoms in the primitive cell, and didn't keep that symmetry.", "Spins are parallel out to 2.62 Å, and opposed in all of the Fe–Fe pairs at 2.84 Å. The spins form (001) layers 1.1 to 2.6 Å apart, three up and three down.", "This is the lowest state found from 17 collinear starts. The list's distances and energies, per Mn or Fe atom, are from rougher runs with fewer k-points, on the structure relaxed from parallel spins. With the two compared states relaxed and with the full k-points, this state lies 30 meV per Mn or Fe atom below parallel spins. The list leaves out further states, from +15.5 up.", "This order ends lower than in the list, after a relaxation that strains the crystal by up to 4.8% and shifts atoms by up to 0.05 Å."]}}